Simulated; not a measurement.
{"formula": "Na7Co2O6", "space_group": "C2/c", "property": "magnetic order and moments", "units": {"net spin moment": "μB per formula unit", "spin moment of Co": "μB", "spin moment of O": "μB"}, "notes": ["An atom's calculated moment is the spin within a sphere whose radius is about 0.4 of its shortest bond. That isn't what is measured: in an ionic crystal it leaves out part of the ion's spin, a tenth in one test. So no difference from a measured moment is worked out.", "The measured volume is a single paper's, mostly at room temperature, and other papers' can differ from it by 1 or 2%.", "A ground state's magnetic order is among collinear orders.", "A ground state's net spin moment is of the spins alone.", "A ground state's spin moment of Co is of the spin within an atomic sphere.", "A ground state's spin moment of O is of the spin within an atomic sphere.", "A hybrid's magnetic order is among a few collinear orders from r²SCAN's search.", "The starting structure is a measured one from the Crystallography Open Database, with 30 atoms in the primitive cell.", "The ground states with a U are in r²SCAN+U (U = 2.3 eV on Co) and PBE+U (U = 3.32 eV on Co).", "Each ground state has the lowest of a few collinear magnetic orders, which needn't be the real crystal's.", "A method without structure_from relaxed the crystal itself. Its time sums all of its runs on this crystal, with any search of magnetic orders. A method with structure_from starts from that ground state, whose runs its time leaves out, and so does one with relaxed_again_from, which then relaxes the crystal by its own method. Runs on elements and free atoms, which many crystals share, are mostly left out too. Machines differ, so like runs' times can differ severalfold. K-points are counted before symmetry."], "notes_on_several_methods": [{"methods": ["LDA", "AM05", "BLYP", "PBE", "PBEsol", "revPBE", "RPBE", "BEEF-vdW", "optB86b-vdW", "optB88-vdW", "PBE+D3", "rev-vdW-DF2", "revPBE+D3", "rVV10", "vdW-DF-cx", "vdW-DF2", "vdW-DF3-opt2", "LAK", "MS2", "r²SCAN", "r²SCAN+D3", "r²SCAN+D4", "r²SCAN+rVV10", "PBEsol with its own U and V", "r²SCAN with its own U and V"], "note": "The ground state's runs didn't search the filling of the open d or f shell, so a state of lower energy, perhaps with a gap, may have been missed."}], "calculated": {"the local density approximation": [{"method": "LDA", "program": "our DFT code", "qualified_as": {"net spin moment": "in its own antiferromagnetic order"}, "values": {"magnetic order": "antiferromagnetic", "net spin moment": 0.0, "spin moment of Co": 2.27, "spin moment of O": 0.27}, "volume_above_measured_percent": -8.5, "vCPU_hours": 3.5, "longest_run": "Our DFT code, LDA single point with band energies (30 atoms, 240 k-points, bands at 166 k-points, spin-polarised): 5.6 min on 16 vCPUs (AMD EPYC)"}], "GGAs": [{"method": "AM05", "program": "VASP 6.6.1", "qualified_as": {"net spin moment": "in its own antiferromagnetic order"}, "values": {"magnetic order": "antiferromagnetic", "net spin moment": 0.0, "spin moment of Co": 2.33, "spin moment of O": 0.27}, "volume_above_measured_percent": -0.2}, {"method": "BLYP", "program": "our DFT code", "qualified_as": {"net spin moment": "in its own antiferromagnetic order"}, "values": {"magnetic order": "antiferromagnetic", "net spin moment": 0.0, "spin moment of Co": 2.35, "spin moment of O": 0.27}, "volume_above_measured_percent": 3.7, "vCPU_hours": 3.0, "longest_run": "Our DFT code, BLYP single point with band energies (30 atoms, 240 k-points, bands at 166 k-points, spin-polarised): 3.3 min on 16 vCPUs (AMD EPYC)"}, {"method": "PBE", "program": "VASP 6.6.1", "qualified_as": {"net spin moment": "in its own antiferromagnetic order"}, "values": {"magnetic order": "antiferromagnetic", "net spin moment": 0.0, "spin moment of Co": 2.36, "spin moment of O": 0.26}, "volume_above_measured_percent": 1.7}, {"method": "PBE", "program": "our DFT code", "qualified_as": {"net spin moment": "in its own antiferromagnetic order"}, "values": {"magnetic order": "antiferromagnetic", "net spin moment": 0.0, "spin moment of Co": 2.35, "spin moment of O": 0.26}, "volume_above_measured_percent": 1.5, "vCPU_hours": 2.5, "longest_run": "Our DFT code, PBE single point with band energies (30 atoms, 240 k-points, bands at 166 k-points, spin-polarised): 2.9 min on 16 vCPUs (Intel Xeon)"}, {"method": "PBEsol", "program": "our DFT code", "qualified_as": {"net spin moment": "in its own antiferromagnetic order"}, "values": {"magnetic order": "antiferromagnetic", "net spin moment": 0.0, "spin moment of Co": 2.32, "spin moment of O": 0.26}, "volume_above_measured_percent": -2.7, "vCPU_hours": 2.1, "longest_run": "Our DFT code, PBEsol single point with band energies (30 atoms, 240 k-points, bands at 166 k-points, spin-polarised): 91 s on 16 vCPUs (AMD EPYC)"}, {"method": "PBEsol", "program": "VASP 6.6.1", "qualified_as": {"net spin moment": "in its own antiferromagnetic order"}, "values": {"magnetic order": "antiferromagnetic", "net spin moment": 0.0, "spin moment of Co": 2.33, "spin moment of O": 0.26}, "volume_above_measured_percent": -2.3}, {"method": "revPBE", "program": "our DFT code", "qualified_as": {"net spin moment": "in its own antiferromagnetic order"}, "values": {"magnetic order": "antiferromagnetic", "net spin moment": 0.0, "spin moment of Co": 2.37, "spin moment of O": 0.26}, "volume_above_measured_percent": 6.3, "vCPU_hours": 3.3, "longest_run": "Our DFT code, revPBE single point (60 atoms, 50 k-points, spin-polarised, light settings): 3.0 min on 16 vCPUs (Intel Xeon)"}, {"method": "RPBE", "program": "our DFT code", "qualified_as": {"net spin moment": "in its own antiferromagnetic order"}, "values": {"magnetic order": "antiferromagnetic", "net spin moment": 0.0, "spin moment of Co": 2.38, "spin moment of O": 0.26}, "volume_above_measured_percent": 7.3, "vCPU_hours": 2.6, "longest_run": "Our DFT code, RPBE single point with band energies (30 atoms, 200 k-points, bands at 155 k-points, spin-polarised): 2.5 min on 16 vCPUs (Intel Xeon)"}], "GGAs with dispersion forces": [{"method": "BEEF-vdW", "program": "VASP 6.6.1", "qualified_as": {"net spin moment": "in its own antiferromagnetic order"}, "values": {"magnetic order": "antiferromagnetic", "net spin moment": 0.0, "spin moment of Co": 2.4, "spin moment of O": 0.27}, "volume_above_measured_percent": 2.5}, {"method": "optB86b-vdW", "program": "VASP 6.6.1", "qualified_as": {"net spin moment": "in its own antiferromagnetic order"}, "values": {"magnetic order": "antiferromagnetic", "net spin moment": 0.0, "spin moment of Co": 2.35, "spin moment of O": 0.27}, "volume_above_measured_percent": -1.7}, {"method": "optB88-vdW", "program": "VASP 6.6.1", "qualified_as": {"net spin moment": "in its own antiferromagnetic order"}, "values": {"magnetic order": "antiferromagnetic", "net spin moment": 0.0, "spin moment of Co": 2.35, "spin moment of O": 0.27}, "volume_above_measured_percent": -1.8}, {"method": "PBE+D3", "program": "our DFT code", "qualified_as": {"net spin moment": "in its own antiferromagnetic order"}, "values": {"magnetic order": "antiferromagnetic", "net spin moment": 0.0, "spin moment of Co": 2.34, "spin moment of O": 0.26}, "volume_above_measured_percent": -3.4, "vCPU_hours": 3.3, "longest_run": "Our DFT code, PBE+D3 single point with band energies (30 atoms, 240 k-points, bands at 166 k-points, spin-polarised): 2.8 min on 16 vCPUs (Intel Xeon)"}, {"method": "rev-vdW-DF2", "program": "VASP 6.6.1", "qualified_as": {"net spin moment": "in its own antiferromagnetic order"}, "values": {"magnetic order": "antiferromagnetic", "net spin moment": 0.0, "spin moment of Co": 2.35, "spin moment of O": 0.27}, "volume_above_measured_percent": -1.3}, {"method": "revPBE+D3", "program": "our DFT code", "qualified_as": {"net spin moment": "in its own antiferromagnetic order"}, "values": {"magnetic order": "antiferromagnetic", "net spin moment": 0.0, "spin moment of Co": 2.35, "spin moment of O": 0.26}, "volume_above_measured_percent": -3.3, "vCPU_hours": 2.7, "longest_run": "Our DFT code, revPBE+D3 single point with band energies (30 atoms, 240 k-points, bands at 166 k-points, spin-polarised): 3.1 min on 16 vCPUs (AMD EPYC)"}, {"method": "rVV10", "program": "VASP 6.6.1", "qualified_as": {"net spin moment": "in its own antiferromagnetic order"}, "values": {"magnetic order": "antiferromagnetic", "net spin moment": 0.0, "spin moment of Co": 2.35, "spin moment of O": 0.26}, "volume_above_measured_percent": -0.9}, {"method": "vdW-DF-cx", "program": "VASP 6.6.1", "qualified_as": {"net spin moment": "in its own antiferromagnetic order"}, "values": {"magnetic order": "antiferromagnetic", "net spin moment": 0.0, "spin moment of Co": 2.35, "spin moment of O": 0.27}, "volume_above_measured_percent": -0.5}, {"method": "vdW-DF2", "program": "VASP 6.6.1", "qualified_as": {"net spin moment": "in its own antiferromagnetic order"}, "values": {"magnetic order": "antiferromagnetic", "net spin moment": 0.0, "spin moment of Co": 2.36, "spin moment of O": 0.26}, "volume_above_measured_percent": 2.5}, {"method": "vdW-DF3-opt2", "program": "VASP 6.6.1", "qualified_as": {"net spin moment": "in its own antiferromagnetic order"}, "values": {"magnetic order": "antiferromagnetic", "net spin moment": 0.0, "spin moment of Co": 2.34, "spin moment of O": 0.27}, "volume_above_measured_percent": -2.4}], "meta-GGAs": [{"method": "LAK", "program": "VASP 6.6.1", "qualified_as": {"net spin moment": "in its own antiferromagnetic order"}, "values": {"magnetic order": "antiferromagnetic", "net spin moment": 0.0, "spin moment of Co": 2.6, "spin moment of O": 0.26}, "volume_above_measured_percent": -3.0}, {"method": "MS2", "program": "VASP 6.6.1", "qualified_as": {"magnetic order": "undecided", "net spin moment": "in its own antiferromagnetic order"}, "notes": ["In our tests on magnetic metals, MS2's runs in VASP on one structure settled in states up to 0.17 eV per atom apart."], "values": {"magnetic order": "antiferromagnetic", "net spin moment": 0.0, "spin moment of Co": 2.43, "spin moment of O": 0.24}, "volume_above_measured_percent": -3.1}, {"method": "r²SCAN", "program": "our DFT code", "qualified_as": {"net spin moment": "in its own antiferromagnetic order"}, "notes": ["In our tests r²SCAN made most magnetic metals' net moments too large, a few by over half. A weak moment can be several times too large, and even a large one may not be real."], "values": {"magnetic order": "antiferromagnetic", "net spin moment": 0.0, "spin moment of Co": 2.48, "spin moment of O": 0.26}, "volume_above_measured_percent": -3.1, "vCPU_hours": 3.1, "longest_run": "Our DFT code, r²SCAN single point (30 atoms, 100 k-points, spin-polarised, light settings): 2.3 min on 16 vCPUs (Intel Xeon)"}, {"method": "r²SCAN", "program": "VASP 6.6.1", "qualified_as": {"net spin moment": "in its own antiferromagnetic order"}, "notes": ["In our tests r²SCAN made most magnetic metals' net moments too large, a few by over half. A weak moment can be several times too large, and even a large one may not be real."], "values": {"magnetic order": "antiferromagnetic", "net spin moment": 0.0, "spin moment of Co": 2.5, "spin moment of O": 0.26}, "volume_above_measured_percent": -3.7}, {"method": "r²SCAN+D3", "program": "our DFT code", "qualified_as": {"net spin moment": "in its own antiferromagnetic order"}, "notes": ["In our tests, without D3, r²SCAN made most magnetic metals' net moments too large, a few by over half. A weak moment can be several times too large, and even a large one may not be real."], "values": {"magnetic order": "antiferromagnetic", "net spin moment": 0.0, "spin moment of Co": 2.48, "spin moment of O": 0.26}, "volume_above_measured_percent": -5.2, "vCPU_hours": 4.4, "longest_run": "Our DFT code, r²SCAN+D3 single point with band energies (30 atoms, 240 k-points, bands at 166 k-points, spin-polarised): 6.2 min on 16 vCPUs (AMD EPYC)"}, {"method": "r²SCAN+D4", "program": "our DFT code", "qualified_as": {"net spin moment": "in its own antiferromagnetic order"}, "notes": ["In our tests, without D4, r²SCAN made most magnetic metals' net moments too large, a few by over half. A weak moment can be several times too large, and even a large one may not be real."], "values": {"magnetic order": "antiferromagnetic", "net spin moment": 0.0, "spin moment of Co": 2.48, "spin moment of O": 0.26}, "volume_above_measured_percent": -3.8, "vCPU_hours": 3.1, "longest_run": "Our DFT code, r²SCAN+D4 single point with band energies (30 atoms, 240 k-points, bands at 166 k-points, spin-polarised): 2.3 min on 16 vCPUs (AMD EPYC)"}, {"method": "r²SCAN+rVV10", "program": "our DFT code", "qualified_as": {"net spin moment": "in its own antiferromagnetic order"}, "notes": ["In our tests, without rVV10, r²SCAN made most magnetic metals' net moments too large, a few by over half. A weak moment can be several times too large, and even a large one may not be real."], "values": {"magnetic order": "antiferromagnetic", "net spin moment": 0.0, "spin moment of Co": 2.48, "spin moment of O": 0.26}, "volume_above_measured_percent": -4.5, "vCPU_hours": 3.6, "longest_run": "Our DFT code, r²SCAN+rVV10 single point with band energies (30 atoms, 240 k-points, bands at 166 k-points, spin-polarised): 3.5 min on 16 vCPUs (AMD EPYC)"}], "functionals with a Hubbard U": [{"method": "PBE+U", "program": "our DFT code", "qualified_as": {"magnetic order": "undecided", "net spin moment": "in its own antiferromagnetic order"}, "values": {"magnetic order": "antiferromagnetic", "net spin moment": 0.0, "spin moment of Co": 2.45, "spin moment of O": 0.24}, "volume_above_measured_percent": 1.7, "vCPU_hours": 13, "longest_run": "Our DFT code, PBE+U single point (30 atoms, 72 k-points, spin-polarised, light settings): 9.5 min on 16 vCPUs (Intel Xeon)"}, {"method": "r²SCAN+U", "program": "our DFT code", "values": {"magnetic order": "ferrimagnetic", "net spin moment": 1.0, "spin moment of Co": 2.71, "spin moment of O": 0.33}, "volume_above_measured_percent": -2.1, "vCPU_hours": 116, "longest_run": "Our DFT code, r²SCAN+U relaxation (60 atoms, 60 k-points, spin-polarised, 16 steps): 2.6 h on 32 vCPUs (AMD EPYC)", "notes_on_the_results": {"notes": ["Its relaxed structure has space group Cc."]}}, {"method": "PBEsol with its own U and V", "program": "our DFT code", "structure_from": "r²SCAN", "calculation": "linear response for U and V", "magnetic_order_of_its_ground_state": "antiferromagnetic", "values": {"spin moment of Co": 2.63}, "vCPU_hours": 22, "longest_run": "Our DFT code, PBEsol+U+V self-consistent Hubbard parameters by DFPT with ground states and bands (30 atoms, 2×2×2 k-mesh, 9-point q-mesh, spin-polarised): 22 min on 60 vCPUs (AMD EPYC)"}, {"method": "r²SCAN with its own U and V", "program": "our DFT code", "structure_from": "r²SCAN", "calculation": "linear response for U and V in r²SCAN", "magnetic_order_of_its_ground_state": "antiferromagnetic", "values": {"spin moment of Co": 2.75}, "vCPU_hours": 104, "longest_run": "Our DFT code, r²SCAN+U+V self-consistent Hubbard parameters by finite-difference linear response in the cell and a supercell, with ground states and bands (240 atoms, 1 k-point, spin-polarised): 1.7 h on 60 vCPUs (Intel Xeon)"}], "hybrid functionals": [{"method": "HSE06", "program": "our DFT code", "values": {"magnetic order": "ferrimagnetic", "net spin moment": 1.0, "spin moment of Co": 2.76, "spin moment of O": 0.31}, "volume_above_measured_percent": -1.0, "vCPU_hours": 156, "longest_run": "Our DFT code, HSE06 relaxation (30 atoms, 30 k-points, spin-polarised, 6 steps): 87 min on 32 vCPUs (Intel Xeon)"}, {"method": "HSE06+D3", "program": "our DFT code", "values": {"magnetic order": "ferrimagnetic", "net spin moment": 1.0, "spin moment of Co": 2.76, "spin moment of O": 0.31}, "volume_above_measured_percent": -7.1, "vCPU_hours": 122, "longest_run": "Our DFT code, HSE06+D3 single point (30 atoms, 30 k-points, spin-polarised): 49 min on 32 vCPUs (Intel Xeon)"}, {"method": "HSEsol", "program": "our DFT code", "values": {"magnetic order": "ferrimagnetic", "net spin moment": 1.0, "spin moment of Co": 2.74, "spin moment of O": 0.32}, "volume_above_measured_percent": -4.1, "vCPU_hours": 369, "longest_run": "Our DFT code, HSEsol relaxation (30 atoms, 30 k-points, spin-polarised, 11 steps): 2.9 h on 32 vCPUs (Intel Xeon)"}, {"method": "PBE0", "program": "our DFT code", "values": {"magnetic order": "ferrimagnetic", "net spin moment": 1.0, "spin moment of Co": 2.76, "spin moment of O": 0.31}, "volume_above_measured_percent": -1.1, "vCPU_hours": 232, "longest_run": "Our DFT code, PBE0 relaxation (30 atoms, 30 k-points, spin-polarised, 11 steps): 2.5 h on 32 vCPUs (Intel Xeon)"}, {"method": "r²SCAN0", "program": "our DFT code", "values": {"magnetic order": "ferrimagnetic", "net spin moment": 1.0, "spin moment of Co": 2.84, "spin moment of O": 0.31}, "volume_above_measured_percent": -3.8, "vCPU_hours": 158, "longest_run": "Our DFT code, r²SCAN0 relaxation (30 atoms, 30 k-points, spin-polarised, 9 steps): 2.5 h on 32 vCPUs (Intel Xeon)"}, {"method": "r²SCANh", "program": "our DFT code", "qualified_as": {"magnetic order": "undecided", "net spin moment": "in its own antiferromagnetic order"}, "values": {"magnetic order": "antiferromagnetic", "net spin moment": 0.0, "spin moment of Co": 2.56, "spin moment of O": 0.25}, "volume_above_measured_percent": -3.8, "vCPU_hours": 65, "longest_run": "Our DFT code, r²SCANh relaxation (30 atoms, 30 k-points, spin-polarised, 4 steps): 27 min on 32 vCPUs (Intel Xeon)"}]}, "without_a_value": [{"methods": ["SCAN in VASP"], "why": "Our set-up doesn't run it."}, {"methods": ["r²SCAN in ABINIT", "revTPSS in VASP"], "why": "It gave no result. It was stopped before it finished."}, {"methods": ["r²SCAN-L in VASP"], "why": "Our set-up doesn't run it."}, {"methods": ["OFR2 in VASP"], "why": "Our set-up doesn't run it."}]}